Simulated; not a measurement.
{"formula": "C7H7N3O2", "space_group": "Pc", "property": "orbital make-up of the electronic states", "method": {"name": "r²SCAN+rVV10, with Löwdin's projections of the states", "program": "our DFT code", "known_error": "In our tests on 61 crystals, our DFT code and VASP agreed within 0.05 eV on a centre and 1 point on a share nine times in ten, but another choice of orbitals often changes a share by 10 to 60% of itself, and typically moves a centre by 0.1 eV, or by 0.3 for an early metal's d and 0.7 for a metal's p."}, "notes": ["Our DFT code projects the states on free atoms' orbitals, made orthogonal by Löwdin's method, and our own script averages over energy, so counts and shares are approximate.", "A shell's centre is the mean energy of the middle 80% of its filled states, over all its element's atoms, and its marks are the means around their 10% and 90% points. Its count includes its share of the bonds, so a formally empty shell has one too.", "Energies are from the valence-band top, and states are counted down to −12 eV. A shell may have gaps between its marks, so its centre is a mean and needn't be a level. Weight in a distant band can pull a mark far out, and the centre too.", "The shares of the highest filled and the lowest empty state are means over any states that are degenerate with them. Those within 0.3 eV can differ, since a flatter band nearby can outweigh that state.", "The rest of the states lies in shells that aren't named, such as most elements' outer s, or in no orbital, as between the atoms."], "caution": "Some of these results are doubtful; see the notes after them.", "values": {"filled_shells": {"C 2p": {"electrons_per_atom": 2.8, "centre_eV": -5.18, "lower_mark_eV": -9.8, "upper_mark_eV": -1.4}, "H 1s": {"electrons_per_atom": 0.6, "centre_eV": -6.61, "lower_mark_eV": -10.4, "upper_mark_eV": -3.1}, "O 2p": {"electrons_per_atom": 4.4, "centre_eV": -4.13, "lower_mark_eV": -8.9, "upper_mark_eV": -1.9}, "N 2p": {"electrons_per_atom": 3.0, "centre_eV": -6.0, "lower_mark_eV": -9.6, "upper_mark_eV": -0.9}}, "shares_within_0.3_eV_of_the_valence_band_top_percent": {"C 2p": 47, "N 2p": 44, "O 2p": 7, "the rest": 2}, "shares_within_0.3_eV_of_the_conduction_band_bottom_percent": {"N 2p": 36, "O 2p": 35, "C 2p": 26, "the rest": 3}, "shares_of_the_highest_filled_state_percent": {"C 2p": 47, "N 2p": 42, "O 2p": 9, "the rest": 2}, "shares_of_the_lowest_empty_state_percent": {"N 2p": 38, "O 2p": 32, "C 2p": 26, "H 1s": 1, "the rest": 4}}, "structure": {"cell": {"a": 3.653, "b": 6.288, "c": 15.122, "beta": 97.52}, "sites": [["C", "2a", 0, -0.0072, 0], ["C", "2a", 0.035, 0.2045, 0.8395], ["C", "2a", 0.1261, 0.1157, 0.431], ["C", "2a", 0.1433, 0.0084, 0.3508], ["C", "2a", 0.7716, 0.3109, 0.0669], ["C", "2a", 0.8925, 0.2076, 0.9912], ["C", "2a", 0.9072, 0.3104, 0.9089], ["H", "2a", 0.0464, 0.2822, 0.7761], ["H", "2a", 0.2185, 0.2787, 0.4389], ["H", "2a", 0.4772, 0.2612, 0.6348], ["H", "2a", 0.5189, 0.506, 0.6884], ["H", "2a", 0.7532, 0.2145, 0.1262], ["H", "2a", 0.8126, 0.4731, 0.9001], ["H", "2a", 0.9828, 0.0875, 0.5627], ["O", "2a", 0.3248, 0.0175, 0.2108], ["O", "2a", 0.3407, 0.3116, 0.2864], ["N", "2a", 0.277, 0.1179, 0.2789], ["N", "2a", 0.593, 0.4069, 0.6402], ["N", "2a", 0.6876, 0.4887, 0.5657]], "relaxed_in": "r²SCAN+rVV10", "starting_structure": "a measured one from the Crystallography Open Database"}, "ground_state": {"method": "r²SCAN+rVV10", "program": "our DFT code", "energy_above_hull_meV_per_atom": 419, "magnetic_order": "none"}, "notes_on_the_results": {"notes": ["What a shell has below the lowest energy that is counted, as in the 2s bands of N, O and F, is left out, so its count can be short. That limit may run through a band here, so the marks and centres of H 1s may depend on it.", "The remaining notes are on the crystal's structure and ground state.", "Its volume ends 5% smaller than in the measured structure from which it began. The calculation leaves out thermal and zero-point expansion.", "In our tests on crystals of molecules, so narrow a gap in r²SCAN+rVV10 was typically 25 to 40% narrower than HSE06's, which may itself be too narrow."]}, "run_times": {"this_property": ["Our DFT code, r²SCAN+rVV10 single point with density of states (38 atoms, 84 k-points, 540-point k-mesh for the density of states): 86 s on 16 vCPUs (AMD EPYC)."]}}